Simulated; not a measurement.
{"formula": "AgFeSe2", "space_group": "I-42d", "property": "the band gap in LAK, TASK, mTASK or HLE17, semilocal stand-ins for a hybrid", "method": {"name": "a meta-GGA made for gaps, starting from the crystal as relaxed in r²SCAN", "program": "VASP 6.6.1", "settings": {"functional": "HLE17"}, "run_in": "HLE17", "in_general": "Each meta-GGA is self-consistent on the ground state's structure and magnetic order, without spin–orbit coupling. Against measured gaps, our mean signed errors for s–p semiconductors and for insulators over 4.5 eV were: TASK +0.1 and −0.5 eV, mTASK +0.4 and +0.5, LAK −0.2 and −2.4, HLE17 −0.3 and −1.7, and r²SCAN −0.6 and −2.5. All were low for oxides with empty d shells, and TASK averaged −0.7 in oxides and fluorides. VASP gives the levels, and our own scripts find the band edges. Any check in GPAW calls Libxc through a wrapper of our own for LAK and HLE17, and makes some of its PAW files afresh.", "caveats": ["HLE17's authors scaled its exchange and correlation empirically, partly to match semiconductors' measured band gaps, and this crystal may have been among those used."]}, "structure": {"cell": {"a": 5.924, "c": 10.952}, "sites": [["Ag", "4a", 0, 0, 0], ["Fe", "4b", 0, 0, 0.5], ["Se", "8d", 0.2891, 0.25, 0.125]], "relaxed_in": "r²SCAN", "starting_structure": "a calculated one from the Alexandria database"}, "values": {"band_gap_in_HLE17_in_eV": 0.8, "excess_of_the_least_direct_gap_over_the_band_gap_in_HLE17_in_eV": 0.22}, "notes_on_the_results": {"notes": ["Band gap in HLE17, by VASP, on the structure and in the magnetic order that r²SCAN gave: 0.80 eV, indirect, from the zone-boundary point k = (0.5, 0.5, 0) to the zone-boundary point k = (0, 0, 1). The least direct gap is 1.02 eV, at the zone-boundary point k = (0.5, 0.5, 0). Here k is in the reciprocal axes of the conventional cell.", "Band gap in r²SCAN itself, by our DFT code in the ground state: 0.68 eV, indirect, from the zone-boundary point k = (0.5, 0.5, 0) to the zone-boundary point k = (0, 0, 1).", "Moments within atomic spheres in HLE17: Fe 3.49 μB (r²SCAN has 3.45)."]}, "run_times": {"this_calculation": ["VASP, HLE17 ground state and band-edge search, including its r²SCAN start (8 atoms, 5×5×5 k-mesh, spin-polarised): 10 min on 16 vCPUs (Intel Xeon)."]}}